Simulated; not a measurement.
{"formula": "Cu2MnAlSe4", "space_group": "I-4", "property": "surface energy and work function", "of": {"face": "(1 1 0)", "terminations": ["CuMnSe2, with CuAlSe2 at 1.98 Å beneath it as cut", "CuAlSe2, with CuMnSe2 at 1.98 Å beneath it as cut"]}, "method": {"name": "r²SCAN on a slab", "program": "dft", "known_error": "In our r²SCAN tests on four faces of Fe and Ni, work functions were 0.25 to 1.0 eV too low, and Fe's mean surface energy matched measurement; other magnets' are untested."}, "notes": ["The slab was started in the crystal's magnetic order, and no other was tried at the face.", "The surface stress is rough: in our test on one face of a metal, it went from 0.8 to 1.9 N/m with the mesh and the thickness.", "The moments are sizes, for each element's outermost atoms, however deep those lie. Each is within a sphere whose radius is about 0.4 of its atom's shortest bond, so a change in that bond at the face changes the value by that alone.", "The cut breaks 4.5 Cu–Se (2.41 Å), 2.2 Al–Se (2.40 Å) and 2.2 Mn–Se (2.49 Å) bonds per nm², for the two new faces together.", "The slab's two sides differ, so its energy and stress are their means, and any pair of numbers is in the order of the terminations.", "The slab is bare and stoichiometric. A learned potential (PET-OMat) chose its cut and starting positions, from which r²SCAN relaxed it, with its middle held. A reconstruction may have been missed, and no other thickness was tried.", "The remaining notes are on the crystal's structure and ground state.", "Without a U, r²SCAN can turn an insulating sulfide or selenide with moments into a metal, as r²SCAN did GaV₄S₈ in our tests, though most such metals had no gap in HSE06 either.", "r²SCAN can give a metal moments that are too large, or that the real one lacks, and can choose the wrong order."], "caution": "The crystal's structure or ground state is in some doubt; see the notes after the results.", "structure": {"cell": {"a": 5.587, "c": 11.284}, "sites": [["Cu", "2a", 0, 0, 0], ["Cu", "2c", 0, 0.5, 0.25], ["Mn", "2b", 0, 0, 0.5], ["Al", "2d", 0, 0.5, 0.75], ["Se", "8g", 0.2437, 0.2426, 0.1282]], "relaxed_in": "r²SCAN", "starting_structure": "a calculated one, made by putting other elements into a structure from the Materials Project or the Crystallography Open Database and relaxing it with the learned potential PET-OMat", "slab": {"atoms": 24, "thickness_A": 11.9, "surface_cell": {"a": 6.89, "b": 6.89, "gamma": 110.0}}}, "values": {"mean_surface_energy_J_per_m2": 0.49, "work_function_eV": [5.59, 5.55], "mean_tensile_surface_stress_averaged_over_directions_N_per_m": 0.2, "outer_atoms_move_out_from_slab_middle_A": [{"Se": {"least": 0.07, "greatest": 0.2}, "Cu": -0.61, "Mn": -0.76}, {"Se": 0.2, "Cu": -0.58, "Al": -0.61}], "moment_within_spheres_of_topmost_atoms_μB": [{"Mn": 4.03}, {"Mn": 4.15}], "their_moment_within_spheres_in_the_crystal_μB": [{"Mn": 4.12}, {"Mn": 4.12}]}, "ground_state": {"method": "r²SCAN", "program": "dft", "energy_above_hull_meV_per_atom": 8, "magnetic_order": "ferromagnetic"}, "notes_on_the_results": {"notes": ["The remaining notes are on the crystal's structure and ground state.", "The Mn ions lie on a symmetry axis and, by a rough count from the net moment, may have their d level partly filled. Uniform strains that split it led to no clearly lower state, but no run started from a Jahn–Teller distortion that alternates from ion to ion. So r²SCAN could have missed a gap that needs such a distortion, or an order of the orbitals or charges."]}, "run_times": {"this_property": ["The learned potential PET-OMat, first guess at the structure, which DFT may not use (8 atoms): 13 s on 4 vCPUs (AMD EPYC).", "The learned potential PET-OMat, screening and relaxations of candidate slabs, 3 runs (at most 96 atoms): from 49 s (1 face) to 4.3 min (14 faces) on 16 vCPUs, summing to 6.0 min.", "r²SCAN relaxation in a fixed cell, 4 runs (spin-polarised, cell with vacuum): from 2.7 min (24 atoms, 36 k-points, 6 steps) to 5.4 min (48 atoms, 24 k-points, 6 steps) on 16 vCPUs (AMD EPYC), summing to 16 min.", "r²SCAN single point, 8 runs (spin-polarised): from 50 s (8 atoms, 1,088 k-points) to 5.8 min (48 atoms, 48 k-points, cell with vacuum) on 16 vCPUs (AMD EPYC), summing to 21 min.", "Together these used 12 vCPU-hours.", "These runs were for 4 cuts of its faces together."]}}